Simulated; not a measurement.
{"formula": "CsTi3Bi5", "space_group": "P6/mmm", "property": "relaxed structure and ground state", "method": {"name": "vdW-DF2", "program": "VASP 6.6.1", "in_general": "The crystal is relaxed with density functional theory in VASP, a plane-wave PAW code, using vdW-DF2, a nonlocal van der Waals functional, with spin. DFT starts from a learned potential's guess (PET-MAD or PET-OMat) where that lies near the starting structure, and from the starting structure too where the guess goes far. A few collinear magnetic orders are tried wherever a moment survives, and the relaxation keeps the starting symmetry unless such an order lowers it. All this is at 0 K, for perfectly ordered crystals, without zero-point energy, spin–orbit coupling or a Hubbard U. VASP gives the energies, forces and stresses, and our own optimiser moves the atoms and the cell, with the stress corrected for the finite cutoff."}, "values": {"volume_Å3_per_atom": 34.43, "density_g_per_cm3": 7.08, "formation_energy_eV_per_atom": -0.242, "band_gap_eV": 0.0, "magnetic_order": "none"}, "structure": {"cell": {"a": 5.979, "c": 10.008}, "sites": [["Cs", "1a", 0, 0, 0], ["Ti", "3g", 0.5, 0, 0.5], ["Bi", "1b", 0, 0, 0.5], ["Bi", "4h", "1/3", "2/3", 0.2486]], "relaxed_in": "vdW-DF2", "starting_structure": "a calculated one from the Open Quantum Materials Database", "before_relaxation": {"space_group": "P6/mmm", "cell": {"a": 5.799, "c": 9.372}, "sites": [["Cs", "1a", 0, 0, 0], ["Ti", "3g", 0.5, 0, 0.5], ["Bi", "1b", 0, 0, 0.5], ["Bi", "4h", "1/3", "2/3", 0.2387]]}}, "notes_on_the_results": {"notes": ["Relaxed CsTi₃Bi₅: space group P6/mmm, 9 atoms in the primitive cell, 34.43 Å³ per atom, 7.08 g/cm³", "Neighbours: Cs has 12 Bi at 4.26 Å [2 more Bi at 5.00 Å]. Ti has 4 Ti at 2.99 Å and 6 Bi (2 at 2.99 and 4 at 3.05 Å). Bi1 has 6 Ti at 2.99 Å. Bi2 has 3 Ti at 3.05 Å, 6 Bi (3 at 3.45 and 3 at 4.27 Å) and 3 Cs at 4.26 Å.", "Formation energy: −0.242 eV per atom, from bcc Cs (space group Im-3m), hcp Ti (space group P6_3/mmc) and rhombohedral Bi (space group R-3m).", "Magnetism: no moments. No lower state came from starting with parallel spins. The first, coarse run had moments, which died in the relaxation.", "Band gap (vdW-DF2): none, so it is a metal. The density of states at the Fermi level, averaged over about 0.1 eV, is 0.74 per eV per atom."]}, "run_times": {"this_calculation": ["The learned potential PET-MAD, first guess at the structure, which DFT may not use (9 atoms): 19 s on 4 vCPUs (AMD EPYC).", "VASP, vdW-DF2 single point, 4 runs (9 atoms): from 78 s (108 k-points, light settings) to 3.2 min (196 k-points) on 16 vCPUs, summing to 9.2 min.", "The learned potential PET-OMat, finite-difference Hessian to precondition DFT's relaxation, 3 runs (9 atoms): 7 to 8 s each on 4 vCPUs (Intel Xeon), summing to 23 s.", "VASP, vdW-DF2 relaxation, 3 runs (9 atoms): from 6.9 min to 11 min (both of those: 75 k-points, spin-polarised, 4 steps) on 16 vCPUs, summing to 26 min.", "VASP, vdW-DF2 single point with band energies (9 atoms, 196 k-points, bands at 60 k-points): 4.3 min on 16 vCPUs (Intel Xeon).", "Together these used 11 vCPU-hours."]}}